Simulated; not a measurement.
{"formula": "TiSn2O4", "space_group": "P4_2/mbc", "property": "surface energy and band edges", "of": {"face": "(1 1 1)", "termination": "O, with O (out of SnO) at 0.23 Å, Sn (out of SnO) at 0.39 Å and Sn at 1.12 Å beneath it as cut"}, "method": {"name": "r²SCAN on a slab, with HSE06 for the band edges that are marked so", "program": "dft", "known_error": "In our tests on ten faces, ionisation energies were on average 0.4 eV off in HSE06 and 0.8 in r²SCAN, and up to 1.1 and 1.7 too low (MgO), and seven faces' affinities 0.3 and 0.4 eV off on average, and up to 0.9 and 1.2; the surface energy is untested."}, "notes": ["The cut isn't flat, but goes round some atoms.", "The cut breaks 5.9 Sn–O (2.10 to 2.20 Å) and 3.9 Ti–O (1.98 Å) bonds per nm², besides 2.0 Sn–O (2.80 Å) contacts, for the two new faces together.", "The slab is bare and stoichiometric. A learned potential (PET-OMat) chose its cut and starting positions, from which r²SCAN relaxed it, with its middle held. A reconstruction may have been missed.", "The values leave out spin–orbit coupling.", "The remaining notes are on the crystal's structure and ground state.", "The gap in r²SCAN is typically 20 to 30% too narrow, by our tests."], "caution": "Some of these results are doubtful; see the notes after them.", "structure": {"cell": {"a": 8.533, "c": 5.923}, "sites": [["Ti", "4d", 0, 0.5, 0.25], ["Sn", "8h", 0.148, 0.1633, 0], ["O", "8g", 0.3366, 0.8366, 0.25], ["O", "8h", 0.0979, 0.6192, 0]], "relaxed_in": "r²SCAN", "starting_structure": "a calculated one from the Materials Project", "slab": {"atoms": 140, "thickness_A": 21.1, "surface_cell": {"a": 10.39, "b": 10.39, "gamma": 71.0}}}, "values": {"surface_energy_J_per_m2": 0.57, "ionisation_energy_eV": 4.99, "electron_affinity_eV": 3.77, "ionisation_energy_hse06_eV": 5.23, "electron_affinity_hse06_eV": 3.28, "gap_at_face_eV": 1.22, "tensile_surface_stress_averaged_over_directions_N_per_m": 0.1, "outer_atoms_move_out_from_slab_middle_A": {"O": -0.24}}, "ground_state": {"method": "r²SCAN", "program": "dft", "energy_above_hull_meV_per_atom": 22, "magnetic_order": "none"}, "notes_on_the_results": {"notes": ["Relaxing forms new Sn–O bonds of 2.12 Å in place of severed ones.", "It moves O atoms by up to 1.6 Å, so the values are of a face that has rearranged, and may no longer end as it was cut.", "The surface stress isn't converged with thickness: a thinner slab gives 0.5 N/m."]}, "run_times": {"this_property": ["The learned potential PET-OMat, first guess at the structure, which DFT may not use (28 atoms): 10 s on 4 vCPUs (Intel Xeon).", "The learned potential PET-OMat, screening and relaxations of candidate slabs, 4 runs (at most 128 atoms): from 2.0 min (1 face) to 7.6 min (12 faces) on 16 vCPUs, summing to 15 min.", "r²SCAN relaxation in a fixed cell, 6 runs (cell with vacuum): from 1.9 min (56 atoms, 6 k-points, 5 steps) to 40 min (140 atoms, 4 k-points, 11 steps) on 16 vCPUs (AMD EPYC), summing to 67 min.", "r²SCAN single point, 9 runs: from 38 s (28 atoms, 510 k-points) to 11 min (140 atoms, 8 k-points, cell with vacuum) on 16 vCPUs (AMD EPYC), summing to 23 min.", "r²SCAN single point, 6 runs: from 13 s (28 atoms, 36 k-points) to 1.9 min (56 atoms, 6 k-points, cell with vacuum) on 4 vCPUs (AMD EPYC), summing to 4.0 min.", "r²SCAN single point (140 atoms, 30 k-points, cell with vacuum): 17 min on 32 vCPUs (AMD EPYC).", "r²SCAN single point with band energies, 3 runs (cell with vacuum): from 3.6 min (84 atoms, 8 k-points, bands at 18 k-points) to 12 min (140 atoms, 4 k-points, bands at 14 k-points) on 16 vCPUs (AMD EPYC), summing to 24 min.", "r²SCAN single point with band energies, 2 runs (28 atoms, bands at 1 k-point): 21 s (16 k-points) and 30 s (54 k-points) on 4 vCPUs (AMD EPYC).", "HSE06 single point with band energies (28 atoms, 54 k-points, bands at 1 k-point): 4.3 min on 16 vCPUs (AMD EPYC).", "HSE06 single point, 2 runs (56 atoms, cell with vacuum): 16 min (3 k-points) and 19 min (6 k-points) on 16 vCPUs (AMD EPYC).", "HSE06 single point (84 atoms, 4 k-points, cell with vacuum): 2.9 h on 32 vCPUs (AMD EPYC).", "Together these used 146 vCPU-hours.", "These runs were for 4 cuts of its faces together."]}}